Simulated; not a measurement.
{"formula": "BiFeIrO6", "space_group": "P-31c", "property": "surface energy and work function", "of": {"face": "(0 0 0 1)", "termination": "half a plane of Fe, with 3 O at 1.04 Å beneath it as cut"}, "method": {"name": "r²SCAN on a slab", "program": "dft", "known_error": "In our r²SCAN tests on four faces of Fe and Ni, work functions were 0.25 to 1.0 eV too low, and Fe's mean surface energy matched measurement; other magnets' are untested."}, "notes": ["The slab was started in the crystal's magnetic order, and no other was tried at the face.", "The surface stress is rough: in our test on one face of a metal, it went from 0.8 to 1.9 N/m with the mesh and the thickness.", "The moments are sizes, for each element's outermost atoms, however deep those lie. Each is within a sphere whose radius is about 0.4 of its atom's shortest bond, so a change in that bond at the face changes the value by that alone.", "The cut leaves half of one plane on each side, and a face that ends in a whole plane can have very different values.", "The cut breaks 12.2 Fe–O (2.07 Å) bonds per nm², for the two new faces together.", "The slab's atoms weren't shaken in DFT, so any distortion that orders the orbitals at the face may have been missed. In our tests with a U on six faces whose ions have a choice of orbitals, shaking lowered two surface energies, by 12 and 23%.", "The slab is bare and stoichiometric. A learned potential (PET-OMat) chose its cut and starting positions, from which r²SCAN relaxed it. A reconstruction may have been missed, and no other thickness was tried.", "The values leave out spin–orbit coupling.", "The remaining notes are on the crystal's structure and ground state.", "Without a U, r²SCAN can turn an insulating oxide or halide with moments into a metal.", "The magnetic orders were compared without spin–orbit coupling, which is strong on Ir, and can change which is lowest.", "r²SCAN can give a metal moments that are too large, or that the real one lacks, and can choose the wrong order."], "caution": "Some of these results are doubtful; see the notes after them.", "values": {"surface_energy_J_per_m2": 0.39, "work_function_eV": 7.01, "tensile_surface_stress_averaged_over_directions_N_per_m": -3.6, "outer_atoms_move_out_from_slab_middle_A": {"Fe": -1.48}, "moment_within_spheres_of_topmost_atoms_μB": {"Fe": 3.66, "Ir": 0.51}, "their_moment_within_spheres_in_the_crystal_μB": {"Fe": 3.88, "Ir": 0.44}}, "structure": {"cell": {"a": 5.337, "c": 8.431}, "sites": [["Bi", "2c", "1/3", "2/3", 0.25], ["Fe", "2b", 0, 0, 0], ["Ir", "2d", "2/3", "1/3", 0.25], ["O", "12i", 0.0323, 0.3497, 0.6238]], "relaxed_in": "r²SCAN", "starting_structure": "a calculated one from the Alexandria database", "slab": {"atoms": 72, "thickness_A": 16.9, "surface_cell": {"a": 5.34, "b": 9.24, "gamma": 90.0}}}, "ground_state": {"method": "r²SCAN", "program": "dft", "energy_above_hull_meV_per_atom": 141, "magnetic_order": "ferrimagnetic"}, "notes_on_the_results": {"notes": ["Relaxing forms new Fe–O bonds of 2.19 Å in place of severed ones.", "It moves Fe atoms by up to 1.5 Å, so the values are of a face that has rearranged, and may no longer end as it was cut.", "The atoms of so soft a crystal can stay where the learned potential left them, with forces under the limit, so the outer atoms' moves are unsure.", "In r²SCAN+U (U = 2.5 eV on Fe) the crystal is a metal. Here it's relaxed and cut without the U, which our slabs keep only for closed shells, or for magnets with a clear gap. The slab's d or f electrons may still have settled in other orbitals than the crystal's, which isn't checked directly.", "The remaining notes are on the crystal's structure and ground state.", "The Ir ions lie on a symmetry axis and, by a rough count from the net moment, may have their d level partly filled. Uniform strains that split it led to no clearly lower state, but no run started from a Jahn–Teller distortion that alternates from ion to ion. So r²SCAN could have missed a gap that needs such a distortion, or an order of the orbitals or charges.", "Spin–orbit coupling takes the ground state's density of states at the Fermi level from 0.25 to 0.37 per eV per atom."]}, "run_times": {"this_property": ["The learned potential PET-OMat, first guess at the structure, which DFT may not use (18 atoms): 11 s on 4 vCPUs (Intel Xeon).", "The learned potential PET-OMat, screening and relaxations of candidate slabs, 4 runs: from 92 s (at most 96 atoms, 1 face) to 4.6 min (at most 96 atoms, 11 faces) on 16 vCPUs (Intel Xeon), summing to 11 min.", "r²SCAN relaxation in a fixed cell, 5 runs (spin-polarised, cell with vacuum): from 3.0 min (72 atoms, 28 k-points, 7 steps) to 12 min (54 atoms, 35 k-points, 11 steps) on 16 vCPUs (Intel Xeon), summing to 40 min.", "r²SCAN single point, 8 runs (spin-polarised): from 2.5 min (18 atoms, 1,155 k-points) to 13 min (72 atoms, 55 k-points, cell with vacuum) on 16 vCPUs (Intel Xeon), summing to 49 min.", "Together these used 27 vCPU-hours.", "These runs were for 5 cuts of its faces together."]}}